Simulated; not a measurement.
{"formula": "LiFeSe4O10", "space_group": "Pnc2", "property": "band gap", "method": {"name": "HSE06, without phonons or spin–orbit coupling", "program": "dft", "known_error": "In our tests on 44 magnetic insulators of 3d metals, HSE06 missed the measured gap, mostly an edge of absorption, by 0.7 eV on average, and was usually too wide."}, "notes": ["Whether the gap is direct is judged in the zone of the magnetic cell, which is twice as large as the crystal's primitive cell and folds its bands.", "Excitations within a partly filled d shell can absorb light far below this gap.", "The remaining notes are on the crystal's structure and ground state.", "r²SCAN+U can choose the wrong magnetic order, or give one to a crystal that really has none."], "values": {"band_gap_eV": 2.93, "gap_type": "direct", "least_direct_gap_eV": 2.93, "sizes_of_the_largest_moments_within_atomic_spheres_μB": {"Fe": 4.08}}, "structure": {"cell": {"a": 5.992, "b": 6.807, "c": 10.336}, "sites": [["Li", "2a", 0, 0, 0], ["Fe", "2b", 0.5, 0, 0.1233], ["Se", "4c", 0.2213, 0.1305, 0.7233], ["Se", "4c", 0.2767, 0.6354, 0.913], ["O", "2a", 0, 0, 0.633], ["O", "2b", 0.5, 0, 0.4944], ["O", "4c", 0.0875, 0.2017, 0.8546], ["O", "4c", 0.2213, 0.1638, 0.1287], ["O", "4c", 0.3134, 0.6506, 0.4923], ["O", "4c", 0.398, 0.6844, 0.7691]], "relaxed_in": "r²SCAN+U (U = 2.5 eV on Fe)", "starting_structure": "a calculated one from the Materials Project"}, "ground_state": {"method": "r²SCAN+U", "program": "dft", "energy_above_hull_meV_per_atom": 3, "band_gap_eV": 2.09, "magnetic_order": "antiferromagnetic"}, "run_times": {"this_property": ["HSE06 single point with band energies (64 atoms, 8 k-points, bands at 2 k-points, spin-polarised): 1.9 min on 32 vCPUs (AMD EPYC)."]}}